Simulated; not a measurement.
{"property": "capture of carriers at a defect's level", "host": "wurtzite ZnO", "formula": "ZnO", "space_group": "P6_3mc", "defect": "In on a site of Zn next to a vacancy of O", "symbol": "In_Zn–v_O", "level": "(+3/+2)", "method": "Every value is calculated by DFT, and not measured, in our plane-wave PAW DFT code. Each is under its method's name: the screened hybrid HSE06; DD-r²SCAN, which is r²SCAN with a share of 1/ε∞ = 0.229 of unscreened exact exchange; the middle-range hybrid HISS; or plain r²SCAN, whose gap is too narrow. The cell has 140 sites, on r²SCAN's lattice, with one mean-value k-point and smooth cutoffs centred on 510 eV (HSE06 and HISS) and 540 eV (DD-r²SCAN and r²SCAN). Each charge's start came from a search of many sites, shapes and spins in r²SCAN and HSE06, on an earlier build. HSE06 relaxed those starts. To find two states that a downhill path joins, one charge's structure is then given the other charge and relaxed. Each method relaxed both states at those spins, and followed each along the line through the minima, with closed shells kept unpolarised. Lower electronic states were searched for at both minima's structures, and not at the other points. The points take a looser SCF tolerance than the default, which moved a test's energy by under 0.2 meV. Where the carrier leaves its orbital on the defect, the difference of the two curves is extended as a straight line. Levels have Kumagai and Oba's correction (Phys. Rev. B 89, 195205), and count from that method's own band edges. The ions beyond the cell are added, as a second vibration that a point charge displaces, to the relaxation energies, Huang–Rhys factors, light, barriers and cross-sections. Cross-sections follow Alkauskas, Yan and Van de Walle (Phys. Rev. B 90, 075202), on each method's anharmonic curves. All take HSE06's electron–phonon coupling with the bands within 26 meV of the edge, uncorrected for the cell's charge, and a point charge's Sommerfeld factor at HSE06's harmonic mean mass. That analysis is by our own code. There is no spin–orbit coupling, dispersion term, vibrational entropy or narrowing of the gap by vibrations.", "lab_check": {"result": "This kind missed most of the marks that were set before it was compared with measurements. Only its levels passed. The figures are HSE06's, mostly for Si, Ge and GaN, and no gate oxide or silicon nitride was checked.", "levels": "Passed in HSE06 and DD-r²SCAN, and missed in the other two. 55 of 57 were found, and missed by 0.13 eV on average (10% of the gap), and by up to 0.67. DD-r²SCAN's missed by 0.13, HISS's by 0.18 and r²SCAN's by 0.28. Differences within a host missed by 0.14 eV, which is 90% of their mean size, though those over 0.2 eV had the right sign in 93% of pairs. The only three in oxides (Ga₂O₃ and ZnO) were all about 0.4 eV too shallow (34 to 71% of their depth). HSE06's gaps of GaN and AlN are 8% too narrow, and the other hybrids' 5 to 16% too wide. Oxides' gaps may be further off.", "relaxation_energies": "Missed. 20 were too large by 0.17 eV on average (53% of the measured mean), as an offset and not a factor, and the other hybrids' were larger still. In GaN about 0.07 eV of that comes from how the measured ones are defined. Changes within a host were good to 28%, and those over 0.1 eV had the right sign in 96% of pairs. Ten phonon energies were 37% too low, largely as they leave out the ions beyond the cell.", "light": "Missed. All 16 energies were too low, by 0.45 eV on average (17%; DD-r²SCAN's missed by 12% and HISS's by 11%) and by up to 1.3 in ZnO, though changes over 0.2 eV within a host all had the right sign. Ten widths in GaN were within 11% on average, but their order was unreliable.", "cross_sections": "Missed badly. 30 of 44 got a value. The 16 that release under three times their relaxation energy were off by a median factor of 10, and by up to 10⁵. The other 14 were off by a median factor of about 6,000, and by up to 10¹⁰ or more, nearly all too low, as were all 7 at attractive centres.", "barriers": "Missed. The cross-sections' own had a value for only 11, which missed by 0.02 eV on average, or as much as their size. Of the 16 classical barriers on the curves, 8 were under 0.1 eV, and the rest were 0.12 to 2.3 eV. So a high barrier or a small cross-section here doesn't show that the real capture is slow."}, "known_error": "A random sample, of 69 levels of 25 defects, was repeated in HSE06 in a cell about twice as large, at one k-point. In gaps over 2 eV the levels moved by 0.3% of the gap on average, the relaxation energies by 1.5% of their mean and the barriers by 5% of theirs. In narrower gaps those were 1.3%, 7% and 27%, the last mostly in a few cases. Cross-sections typically moved under twofold, but at worst by over 10⁵ (in Ge). By the later, fuller set of those repeats, about one in nine distances between the minima, and one in seven Huang–Rhys factors, moved by 10% or more. Searching 26 crossings in all coordinates changed their barriers by about 20% of their mean, and lowered 5 by over 0.1 eV. In a small cell, VASP's HSE06 repeated 172 sums of the two relaxation energies to 0.3% of their mean in the wider gaps, and to 0.5% in the narrower. In one more it ended in another electronic state, and was 55% higher. A barrier that rests on an extended curve is rough. Searching 61 defects again, with three times the random moves, found a lower state at 7 of their 183 stable charges (4%).", "definitions": "Q is the mass-weighted distance along the straight line from the higher charge's minimum (x = 0) to the lower's (x = 1). A charge's relaxation energy is its energy at the other's structure above its own minimum. Its phonon energy is from the cell's curvature along Q about that minimum, and its Huang–Rhys factor counts the phonons in its relaxation. A barrier on the curves is the least classical energy at which the two states meet, with the carrier at its band's edge. Tunnelling or a crossing off the line can make a real activation energy far lower, and a repulsive centre's field adds to it. Marcus's is (released − λ)²/4λ, for the mean relaxation energy λ, where the two are within twofold. A capture is inverted if it releases more than the final charge's relaxation energy. Light's energies are vertical ones, between the level and that band's edge. They're given where they lie in the gap and both charges keep the carrier on the defect, and don't show that it glows. A width is at half height, for a Gaussian. It takes one vibration along the line for all those in the cell, and so is narrower than they would give wherever soft and stiff ones both take part. A cross-section is for direct capture by many phonons alone, into one final structure, and is the coefficient over √(3kT/m), with the density-of-states mass. It leaves out capture through excited or hydrogen-like states, other vibrations, Auger capture and light, so a real one can be far larger. The carrier is taken to be in its band, though many oxides trap holes by themselves. A host's atom between the sites, with an empty site beside it, has sometimes just swung aside by about 1 Å, with its bonds whole. A small v is a vacancy.", "notes_with_values_in_HSE06_unless_they_name_another_method": ["Some of these results are doubtful; see the notes after them."], "band_gap_eV": {"HSE06": 2.54, "DD-r²SCAN": 3.35, "HISS": 3.46, "r²SCAN": 1.26}, "level_above_valence_band_eV": {"HSE06": 0.97, "DD-r²SCAN": 1.42, "HISS": 1.58, "r²SCAN": -0.01}, "distance_between_the_minima_u½Å": {"HSE06": 10.54, "DD-r²SCAN": 10.4, "HISS": 10.2, "r²SCAN": 11.17}, "longest_move_of_an_atom_Å": {"HSE06": 0.89, "DD-r²SCAN": 0.88, "HISS": 0.87, "r²SCAN": 0.94}, "part_of_each_relaxation_energy_from_ions_beyond_the_cell_eV": 0.21, "states": [{"charge": 3, "net_spin_μB": 0, "structure_in_HSE06": "One In lies 0.71 Å from a 4-fold site of Zn, with 4 O at 2.00 to 2.25 Å. A 4-fold site of O is empty, 2.69 Å from the In.", "relaxation_energy_eV": {"HSE06": 1.42, "DD-r²SCAN": 1.52, "HISS": 1.65, "r²SCAN": 1.01}, "phonon_energy_meV": {"HSE06": 19, "DD-r²SCAN": 19, "HISS": 20, "r²SCAN": 17}, "Huang_Rhys_factor": {"HSE06": 68.0, "DD-r²SCAN": 71.0, "HISS": 75.0, "r²SCAN": 50.0}}, {"charge": 2, "net_spin_μB": 1, "structure_in_HSE06": "One In lies on a 4-fold site of Zn, with 3 O at 2.07 Å. A 4-fold site of O is empty, 1.78 Å from the In.", "relaxation_is_a_rough_one_from_an_extended_curve_in": "HSE06, DD-r²SCAN, HISS and r²SCAN", "relaxation_energy_eV": {"HSE06": 1.26, "DD-r²SCAN": 1.31, "HISS": 1.4, "r²SCAN": 1.24}, "phonon_energy_meV": {"HSE06": 14, "DD-r²SCAN": 14, "HISS": 15, "r²SCAN": 13}, "Huang_Rhys_factor": {"HSE06": 77.0, "DD-r²SCAN": 79.0, "HISS": 82.0, "r²SCAN": 83.0}}], "electron_capture": {"reaction": "In_Zn–v_O(+3) + e⁻ → In_Zn–v_O(+2)", "centre": "attractive", "energy_released_eV": {"HSE06": 1.57, "DD-r²SCAN": 1.93, "HISS": 1.88, "r²SCAN": 1.27}, "barrier_rests_on_an_extended_curve_in": "HSE06, DD-r²SCAN, HISS and r²SCAN", "barrier_on_the_curves_eV": {"HSE06": 0.07, "r²SCAN": 0.0}, "Marcus's_barrier_eV": {"HSE06": 0.01, "DD-r²SCAN": 0.05, "HISS": 0.02, "r²SCAN": 0.0}, "doubts_on_the_cross_section": "A value over 1.7e-13 cm² passes what s-wave scattering allows at 300 K, so it only shows that the capture is very fast.", "direct_multiphonon_cross_section_at_300_K_cm²": {"HSE06": 2.7e-12, "DD-r²SCAN": 4.8e-14, "HISS": 3.9e-13, "r²SCAN": 1.9e-11}, "its_range_among_the_hybrids_in_decades": 1.8, "in_HSE06": {"coupling_eV_per_u½Å": 0.062, "coupling_taken_at": "In_Zn–v_O(+2)", "Sommerfeld_factor_at_300_K": 27.0, "coefficient_at_300_K_cm³_per_s": 6.4e-05, "cross_section_cm²": {"150 K": 4.2e-12, "450 K": 2.3e-12}, "its_activation_energy_near_300_K_eV": -0.01}}, "hole_capture": {"reaction": "In_Zn–v_O(+2) + h⁺ → In_Zn–v_O(+3)", "centre": "repulsive", "energy_released_eV": {"HSE06": 0.97, "DD-r²SCAN": 1.42, "HISS": 1.58, "r²SCAN": -0.01}, "barrier_on_the_curves_eV": {"HSE06": 0.07, "DD-r²SCAN": 0.0, "HISS": 0.0}, "Marcus's_barrier_eV": {"HSE06": 0.03, "DD-r²SCAN": 0.0, "HISS": 0.0, "r²SCAN": 0.29}, "doubts_on_the_cross_section": "The coupling along the line is very weak, as it is where symmetry forbids it, so other vibrations, or a band just past the edge, may carry the capture. In HSE06 the curves cross close to the minimum at which the coupling was taken, where a coupling that is linear in the move vanishes, so the cross-section may be off tenfold or more, mostly by being too small. A point charge overstates the repulsion of so heavy or weakly screened a carrier.", "direct_multiphonon_cross_section_at_300_K_cm²": {"HSE06": 3.8e-24, "r²SCAN": "under 1e-24"}, "in_HSE06": {"coupling_eV_per_u½Å": 0.0009, "coupling_taken_at": "In_Zn–v_O(+2)", "Sommerfeld_factor_at_300_K": 7.1e-06, "coefficient_at_300_K_cm³_per_s": 3.4e-17, "cross_section_cm²": {"150 K": "under 1e-24", "450 K": 3.8e-23}, "its_activation_energy_near_300_K_eV": 0.16}}, "agreement_between_methods": {"the_level_lies": {"in the gap's lower half": "HSE06, DD-r²SCAN and HISS", "outside the gap": "r²SCAN"}, "the_lower_barrier_on_the_curves_is": {"neither, within 0.05 eV or both too high": "HSE06", "the hole's": "DD-r²SCAN and HISS", "the electron's": "r²SCAN"}, "the_electron's_capture_is": {"inverted": "HSE06, DD-r²SCAN, HISS and r²SCAN"}, "the_hole's_capture_is": {"not inverted": "HSE06, DD-r²SCAN, HISS and r²SCAN"}, "range_of_λ_among_the_hybrids_as_percent_of_its_mean": 13}, "atoms_in_HSE06": {"orbital_that_takes_the_carrier": "By Löwdin's projections at x = 0.5 and one k-point, which can make like atoms differ, it has 41% on In1 (mostly p), 5% on O1 (mostly p), 5% on O3 (mostly p) and 5% on O2 (mostly p), and 5% on the half of the atoms that is furthest from the defect.", "bonds_and_near_distances_that_change_most_Å_from_+3_to_+2": ["O4–In1 2.246 → 3.391", "Zn3–In1 4.193 → 3.327", "Zn2–In1 4.168 → 3.323", "Zn1–In1 4.168 → 3.325", "O4–Zn7 2.224 → 2.005", "O4–Zn6 2.056 → 1.961", "Zn5–O4 2.056 → 1.961", "O4–Zn4 2.054 → 1.960", "Zn4–O3 2.104 → 2.033"], "shortest_distances_between_a_vacancy's_neighbours_Å": ["Zn–In 4.17 → 3.32 (3.21 in the perfect crystal)", "Zn–In 4.17 → 3.33 (3.21 in the perfect crystal)", "Zn–In 4.19 → 3.33 (3.21 in the perfect crystal)", "Zn–Zn 4.00 → 3.78 (3.24 in the perfect crystal)", "Zn–Zn 4.03 → 3.78 (3.24 in the perfect crystal)", "Zn–Zn 4.03 → 3.78 (3.24 in the perfect crystal)"], "columns": "atom | place at x = 0, in Å from the defect's middle | move to x = 1, in Å | moments at x = 0 and 1, in μB | Bader charges likewise", "nearest_atoms": ["In1 | 0.00 0.00 -1.34 | 0.00 0.00 0.89 | 0.00 0.36 | 1.83 1.34", "O1 | -1.74 -1.00 -1.30 | 0.09 0.05 0.04 | 0.00 0.06 | -1.27 -1.28", "O2 | 1.74 -1.00 -1.30 | -0.09 0.05 0.04 | 0.00 0.06 | -1.27 -1.28", "O3 | 0.00 2.01 -1.30 | 0.00 -0.10 0.04 | 0.00 0.06 | -1.27 -1.28", "O4 | 0.00 0.00 -3.59 | 0.00 0.00 -0.25 | 0.00 0.00 | -1.32 -1.30", "Zn1 | 2.00 -1.17 2.12 | -0.11 0.07 -0.07 | 0.00 0.07 | 1.25 1.21", "Zn2 | -2.00 -1.17 2.12 | 0.11 0.07 -0.07 | 0.00 0.07 | 1.25 1.21", "Zn3 | 0.00 2.33 2.15 | 0.00 -0.14 -0.09 | 0.00 0.07 | 1.25 1.21", "Zn4 | 0.00 2.04 -3.40 | 0.00 -0.16 0.11 | 0.00 0.01 | 1.30 1.31", "Zn5 | 1.77 -1.02 -3.40 | -0.14 0.08 0.11 | 0.00 0.01 | 1.30 1.31", "Zn6 | -1.77 -1.02 -3.40 | 0.14 0.08 0.11 | 0.00 0.01 | 1.30 1.31", "Zn7 | 0.00 0.00 -5.81 | 0.00 0.00 -0.03 | 0.00 0.00 | 1.31 1.31"]}, "curves_in_HSE06": {"columns": "x | Q in u½Å | the cell's energy in eV above its own minimum, of In_Zn–v_O(+3) | of In_Zn–v_O(+2). Brackets mark a point that the curve leaves out, as one charge's electrons are changing their state there or before it, and a dash one that wasn't obtained.", "points": ["-0.48 | -5.08 | 2.689 | (3.941)", "-0.40 | -4.18 | 1.472 | (2.711)", "-0.29 | -3.09 | 0.635 | (1.848)", "-0.22 | -2.37 | 0.320 | (1.507)", "0.00 | 0.00 | 0.000 | (1.016)", "0.12 | 1.32 | 0.049 | 0.890", "0.25 | 2.64 | 0.157 | 0.766", "0.38 | 3.95 | 0.291 | 0.620", "0.50 | 5.27 | 0.437 | 0.456", "0.62 | 6.59 | 0.595 | 0.290", "0.75 | 7.91 | 0.771 | 0.143", "0.88 | 9.23 | 0.973 | 0.039", "1.00 | 10.54 | 1.212 | 0.000", "1.24 | 13.08 | 1.810 | 0.174", "1.44 | 15.19 | (2.473) | 0.616", "1.65 | 17.43 | (3.334) | 1.405", "1.88 | 19.80 | – | 2.600"]}, "host_crystal": {"primitive_cell_Å": ["3.2354 0.0000 0.0000", "-1.6177 2.8020 0.0000", "0.0000 0.0000 5.2115"], "supercell_matrix": [[2, 4, -1], [1, -3, -1], [-4, -3, -1]], "nearest_image_Å": 12.4, "means_over_directions_in_r²SCAN": {"optical_permittivity": 4.36, "static_permittivity": 9.08, "mean_longitudinal_optical_phonon_meV": 70}, "masses_of_one_band_and_valley_in_HSE06": {"electron": {"density_of_states": 0.25, "harmonic_mean": 0.25}, "hole": {"density_of_states": 1.7, "harmonic_mean": 0.7}}}, "notes_on_the_results": {"notes_with_values_in_HSE06_unless_they_name_another_method": ["This In_Zn–v_O(+2) lies 0.08 eV above the lowest that was found at that charge, and so is metastable. The level between the two charges' lowest states is at 0.90 eV from the valence band's edge.", "In_Zn–v_O(+2) is never the lowest charge (a negative U), by at least 0.19 eV: +3 and +1 are equal at 0.71 eV from the valence band's edge.", "In the search for starts this pair at +3 and +2 lay above its separated parts at every Fermi level, so there it isn't bound, and would last only while they can't move.", "In HSE06, DD-r²SCAN, HISS and r²SCAN an atom moves by over 0.6 Å, so one straight vibration describes the change only roughly.", "In r²SCAN the level lies outside the gap, so one of the two charges would give up its carrier to a band."]}, "run_times": ["HSE06 relaxation and search for lower electronic states in our DFT code, 4 runs (139 atoms): 19 to 24 s each on one H100.", "HSE06 in our DFT code: both charges' relaxations, the points of both curves, and the searches for lower electronic states (139 atoms): 174 s on one H100.", "HSE06 relaxation of the perfect supercell, and band edges in the primitive cell, in our DFT code (140 atoms): 13 s on one H200.", "HSE06 electron–phonon couplings with the band edges in our DFT code (139 atoms): 96 s on one H100.", "DD-r²SCAN in our DFT code: both charges' relaxations, the points of both curves, and the searches for lower electronic states (139 atoms): 267 s on one H100.", "DD-r²SCAN relaxation of the perfect supercell, and band edges in the primitive cell, in our DFT code (140 atoms): 17 s on one H200.", "HISS in our DFT code: both charges' relaxations, the points of both curves, and the searches for lower electronic states (139 atoms): 301 s on one H100.", "HISS relaxation of the perfect supercell, and band edges in the primitive cell, in our DFT code (140 atoms): 26 s on one H200.", "r²SCAN in our DFT code: both charges' relaxations, the points of both curves, and the searches for lower electronic states (139 atoms): 1,084 s on 32 vCPUs (AMD EPYC 9755).", "r²SCAN relaxation of the perfect supercell, and band edges in the primitive cell, in our DFT code (140 atoms): 12 s on 32 vCPUs (AMD EPYC)."]}